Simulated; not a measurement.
{"molecule": "GaMe2(NMe3)", "what": "The cross section and rate for the ionisation of dimethyl(trimethylamine)gallium by electrons, with its polarisability, in the gas", "formula": "C5H15GaN", "ligands": {"Me": "methyl", "NMe3": "trimethylamine"}, "about": "Each species is calculated as one molecule in vacuum, in its lowest form found. Molecules are chosen to fill series, and some have never been made.", "series": ["The ions of MMe2(NMe3), in the gas", "The ions of Ga(NMe3)X2, in the gas", "The ions of GaMe2L (L neutral), in the gas", "The ions of GaMeₙ(NMe3), in the gas"], "method": {"structure": "The lowest form found of the neutral, a doublet, from starts that the learned potential OrbMol-v2 proposed. It was relaxed in ωB97X-D3(BJ), in PySCF.", "cross_section": "The binary-encounter-Bethe (BEB) model of Kim and Rudd (Phys. Rev. A 50, 3954), a formula with no fitted constant, on the binding and kinetic energies of Hartree–Fock orbitals from PySCF 2.15.1. Those are in def2-TZVP. The level with the largest share (99%) of the orbital that ωB97X-D3(BJ)'s ion lacks is moved to ωB97M-V's vertical ionisation energy, as is any that lies above that, and the others keep Hartree–Fock's energies, which are often too deep. The rates depend strongly on those levels, so they're rougher than the peak. It's the total over all the ions that a collision gives, but leaves out excitation followed by autoionisation. Orbitals of like energies are listed together. Atoms beyond Ne have that basis uncontracted, and SBKJC core potentials, after Huo and Kim (Chem. Phys. Lett. 319, 576). Ionisation from those cores is left out.", "on_G₀W₀'s_levels": "The same sum, on ωB97X-D3(BJ)'s orbitals in that basis, with their binding energies from PySCF's G₀W₀ (density-fitted, by analytic continuation), and with no level moved. Each estimates a band of the photoelectron spectrum, without spin–orbit coupling, though beyond about 20 eV a real band often breaks up into satellites. Levels that DFT puts deeper than 40 eV only keep DFT's energies, and are marked so. A level's make-up is Löwdin's, in the free atoms' orbitals. Each spin has levels of its own, which only roughly stand for the ion's multiplets.", "dipole_and_polarisability": "ωB97M-V without its VV10 term, in PySCF, with all electrons in x2c-TZVPPall and diffuse functions. The polarisability is the electronic part alone, from the dipole in small static fields."}, "checks_against_measurements": ["On 13 measured peak cross sections of main-group molecules (etchants, CO2 and halides of Si, Ga, Ge and Sn), BEB on Hartree–Fock's levels is off by a mean of 1.54 Å² (20.6%), and it misses the limits that were set beforehand (20% in values, 50% in their differences, and 85% of those with the right sign). Its mean signed error is -9.8%, and its largest is 3.71 Å². Its differences between related molecules are 38% off, and 10 of the 11 that are clearly not zero have the right sign. On those 13, BEB on G₀W₀'s levels is off by 22.7%, and misses the limits too. On 7 more (alcohols, oxides of nitrogen and C2H2), which are too few to judge, the two are off by 12.5% and 20.6%, or 16.1% and 19.5% with a rough value for SiMe4.", "The rates, and the cross sections away from the peak, aren't checked.", "On 240 measured photoelectron bands up to 20 eV, of 50 small closed-shell molecules with no metal (matched in order), G₀W₀ is off by a mean of 0.24 eV (1.6%) and at most 1.0 eV, which passes the limit of 3% that was set beforehand. On 58 measured first bands of closed shells, many with heavy atoms, G₀W₀ is off by a mean of 0.15 eV (1.3%) and at most 0.5 eV, which passes the limit of 3% that was set beforehand. Radicals' aren't checked.", "On 16 measured polarisabilities (of hydrides, halides, three metallocenes and OsO4), ωB97M-V is off by a mean of 0.31 Å³ (3.6%), which passes the limit of 6% that was set beforehand, as do its trends. It had no case like this one, so this counts as unchecked."], "vertical_ionisation_energy_eV": {"ωB97M-V": 5.78, "PBE0-D3(BJ)": 5.79, "r²SCAN-D4": 5.88, "B2GP-PLYP-D3(BJ)": 5.74, "CCSD(T)": 5.81}, "Hartree–Fock_orbitals_[binding_eV,kinetic_eV,electrons]": [[6.4, 22.2, 1, "moved to the ionisation energy"], [9.4, 33.6, 1], [9.9, 33.8, 1], [10.9, 41.2, 1], [11.2, 42.7, 1], [13.3, 29.3, 1], [13.8, 26.8, 6], [14.1, 25.8, 3], [14.6, 34.1, 4], [14.9, 29.2, 2], [15.8, 27.7, 4], [18.0, 31.2, 4], [18.9, 27.8, 2], [22.9, 39.3, 2], [24.0, 36.9, 3], [24.4, 35.0, 1], [26.7, 37.4, 4], [30.2, 348.8, 10], [34.6, 47.8, 2], [121.4, 166.8, 6], [177.3, 88.6, 2], [305.7, 435.9, 10], [424.9, 601.9, 2]], "BEB_cross_section_Å²": {"8 eV": 0.688, "10 eV": 1.25, "12 eV": 2.01, "15 eV": 3.49, "20 eV": 7.6, "30 eV": 13.7, "50 eV": 18.8, "70 eV": 19.9, "100 eV": 19.3, "200 eV": 15.4, "500 eV": 9.16, "1000 eV": 5.63}, "its_peak": {"eV": 74, "Å²": 19.9}, "BEB_rate_coefficient_for_Maxwellian_electrons_m³_per_s": {"kT = 2 eV": {"value": 1.7e-15, "with_the_methods'_highest_and_lowest_ionisation_energies": [1.6e-15, 1.7e-15]}, "kT = 3 eV": {"value": 7.3e-15, "with_the_methods'_highest_and_lowest_ionisation_energies": [7e-15, 7.4e-15]}, "kT = 5 eV": {"value": 3.3e-14, "with_the_methods'_highest_and_lowest_ionisation_energies": [3.2e-14, 3.3e-14]}, "kT = 10 eV": {"value": 1.5e-13, "with_the_methods'_highest_and_lowest_ionisation_energies": [1.4e-13, 1.5e-13]}}, "on_G₀W₀'s_levels": {"G₀W₀_levels_[binding_eV,kinetic_eV,electrons,make-up]": [[5.9, 24.6, 1, "55% Ga 4p, 20% Ga 4s"], [8.8, 35.9, 1, "72% C 2p"], [9.2, 36.5, 1, "73% C 2p"], [10.0, 45.7, 2, "44% N 2p, 26% C 2p"], [12.7, 28.8, 2, "52% C 2p, 31% H 1s"], [13.0, 27.6, 5, "57% C 2p, 38% H 1s"], [13.2, 26.9, 3, "55% C 2p, 29% H 1s"], [13.7, 34.2, 4, "51% C 2p, 30% H 1s"], [14.0, 29.8, 2, "57% C 2p, 40% H 1s"], [14.9, 28.5, 4, "60% C 2p, 35% H 1s"], [16.7, 32.4, 4, "49% C 2p, 23% H 1s"], [17.2, 28.6, 2, "46% C 2p, 25% N 2p"], [20.6, 42.3, 2, "36% H 1s, 24% C 2s"], [20.9, 52.9, 2, "47% C 2s, 38% H 1s"], [21.2, 46.7, 2, "47% C 2s, 36% H 1s"], [23.8, 179.2, 1, "44% Ga 3d, 26% C 2s"], [24.0, 214.7, 4, "56% Ga 3d, 20% C 2s"], [24.1, 242.6, 3, "65% Ga 3d"], [24.1, 274.7, 2, "76% Ga 3d"], [24.2, 320.9, 4, "90% Ga 3d"], [29.6, 47.6, 2, "43% N 2s, 25% C 2s"], [103.5, 165.6, 6, "100% Ga 3p", "DFT's"], [154.3, 87.9, 2, "99% Ga 3s", "DFT's"], [279.7, 435.5, 10, "99% C 1s", "DFT's"], [393.7, 601.4, 2, "100% N 1s", "DFT's"]], "BEB_cross_section_Å²": {"8 eV": 0.571, "10 eV": 1.2, "12 eV": 2.09, "15 eV": 4.18, "20 eV": 8.92, "30 eV": 15.6, "50 eV": 20.9, "70 eV": 21.8, "100 eV": 21.1, "200 eV": 16.8, "500 eV": 10.1, "1000 eV": 6.21}, "its_peak": {"eV": 72, "Å²": 21.8}, "BEB_rate_coefficient_for_Maxwellian_electrons_m³_per_s": {"kT = 2 eV": 1.6e-15, "kT = 3 eV": 7.8e-15, "kT = 5 eV": 3.7e-14, "kT = 10 eV": 1.7e-13}, "agreement": "Its first level, at 5.92 eV, is 3% above ωB97M-V's vertical ionisation energy. Its peak is 10% above that on Hartree–Fock's levels, and its rate at kT = 3 eV is 6% above theirs."}, "in_ωB97M-V": {"dipole_moment_D": 4.29, "mean_polarisability_Å³": 17.5}, "atoms_in_ωB97X-D3(BJ)_Å": "Ga 0.000 0.000 0.000; C 0.610 1.439 1.259; H 0.265 2.447 0.981; H 1.711 1.463 1.357; H 0.204 1.220 2.260; C 0.650 -1.853 0.417; H 0.624 -2.536 -0.448; H 0.004 -2.295 1.193; H 1.679 -1.839 0.818; C 2.647 0.169 -1.446; N 1.241 0.458 -1.758; C 0.781 -0.378 -2.876; C 1.068 1.881 -2.080; H 2.957 0.759 -0.573; H 3.302 0.416 -2.301; H 2.755 -0.897 -1.205; H -0.279 -0.168 -3.073; H 0.881 -1.437 -2.604; H 1.372 -0.178 -3.788; H 1.635 2.153 -2.989; H 1.418 2.491 -1.237; H 0.000 2.089 -2.240", "run_times": ["ωB97X-D3(BJ) relaxations of a neutral species, with its vibrations, and its single points in four functionals and with spin–orbit coupling, and its ions at that structure, its Hartree–Fock orbitals and its dipole in small fields, in PySCF (22 atoms): 1,740 s on 8 vCPUs (AMD EPYC).", "ωB97X-D3(BJ) single points of a neutral and its cation, with the neutral's Hartree–Fock orbitals and G0W0 levels, in PySCF (22 atoms): 265 s on 8 vCPUs (Intel Xeon)."]}